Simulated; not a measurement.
{"formula": "RbVF4·2H2O", "space_group": "C2/c", "property": "lattice thermal conductivity", "of": {"temperature_K": 300}, "method": {"name": "the phonons' Boltzmann equation with three-phonon, four-phonon and isotope scattering but none by spins, and wave-like tunnelling between branches, on forces from r²SCAN+U", "program": "The DFT code, and phono3py 4.13, with our own scripts for the force constants, the four-phonon rates and the isotopes' scattering", "known_error": "In our test of r²SCAN near 300 K on 7 crystals with such strongly damped phonons, it was typically a factor of 1.4 from the measured value, and mostly too low. None of those was a metal or a magnet, or held hydrogen. Our first tests had four-phonon rates from the quartic constants alone. With this record's method, on r²SCAN's or r²SCAN+rVV10's forces from the DFT code, 68 crystals' conductivities near 300 K lay a median of 12% above their measured values, and missed them by a factor of 1.3 on average. Most of those have no molecular ion."}, "notes": ["The conductivity is a mean over directions, for the perfect lattice as it is at 0 K, whether or not that survives to this temperature.", "The force constants were fitted to the forces in 70 randomly displaced supercells, with Born charges found by perturbation theory with PBEsol+U, on the crystal as relaxed in that, with a U of 2.4 eV on V.", "The forces are those of the ferromagnetic state that was calculated, at 0 K. Heat that the spins carry is left out, and so is their scattering of phonons. That scattering would lower the lattice's part, above all where the spins are disordered. In our test at 300 K, MnF₂, MnO and MnTe, and NiO and Fe₂O₃ with a U, came out at 0.7 to 1.4 times their measured conductivities, but Cr₂O₃ at 3.4 times.", "The strongest bonds set the cubic forces' share, which says little of a loosely held atom.", "The carriers' medians are weighted by the heat that each mode carries, and that of the free path needn't be the product of the other two. These medians follow whichever modes still carry the heat, so more scattering can raise them.", "Branches are counted from the lowest at each wavevector.", "The phonons' mesh has 210 wavevectors, and a listed mode's share of the heat is that of all its equivalent wavevectors together. The modes nearest Γ also stand for the longer waves that the mesh misses, so their shares, and those of the lowest frequencies, depend on the mesh. The four-phonon rates are sampled at random, so the lifetime and share of a mode that is scattered mostly that way can be far off.", "Tunnelling between branches is in the conductivity, and is left out of the shares of the heat and of the medians.", "Hydrogen's zero-point motion is large, and its effect on the force constants is left out. In our test, r²SCAN gave LiH 1.5 times its measured conductivity, and NaH 3 times a pressed pellet's.", "An element's sites are numbered in the order in which the structure lists them.", "The heat capacity and the diffusivity too are the vibrations' alone.", "Wavevectors q are in the reciprocal axes of the conventional cell.", "The remaining notes are on the crystal's structure and ground state.", "In our tests on five chlorides and bromides, the gap in r²SCAN with a U was up to 1.5 eV too narrow. We have tested no fluoride, whose gap may be several eV too narrow.", "r²SCAN+U can choose the wrong magnetic order, or give one to a crystal that really has none."], "caution": "Some of these results are doubtful; see the notes after them.", "structure": {"cell": {"a": 11.961, "b": 6.289, "c": 9.123, "beta": 124.83}, "sites": [["Rb", "4e", 0, 0.2208, 0.25], ["V", "4c", 0.25, 0.25, 0], ["O", "8f", 0.1291, 0.3667, 0.7402], ["H", "8f", 0.0483, 0.2819, 0.6523], ["H", "8f", 0.177, 0.4063, 0.6846], ["F", "8f", 0.0905, 0.1613, 0.9846], ["F", "8f", 0.2388, 0.4733, 0.5787]], "relaxed_in": "r²SCAN+U (U = 1 eV on V)", "starting_structure": "a measured one from the Crystallography Open Database"}, "values": {"conductivity_W_per_m_K": 0.92, "conductivity_by_axis_W_per_m_K": {"a": 1.1, "b": 0.68, "c": 0.91}, "principal_conductivities_W_per_m_K": [0.68, 0.89, 1.2], "isotopically_pure_conductivity_W_per_m_K": 0.92, "conductivity_in_100_nm_grains_W_per_m_K": 0.89, "conductivity_by_axis_within_one_100_nm_grain_W_per_m_K": {"a": 1.1, "b": 0.66, "c": 0.88}, "frequency_below_which_heat_is_carried_in_100_nm_grains_cm-1": {"50%": 58, "90%": 333}, "percent_of_heat_by_the_lowest_three_branches_in_100_nm_grains": 45, "lattice_thermal_diffusivity_mm2_per_s": 0.42, "isochoric_heat_capacity_MJ_per_m3_K": 2.21, "heat_carriers": {"median_free_path_nm": 1.8, "median_speed_km_per_s": 1.4, "median_lifetime_ps": 1.6, "percent_of_heat_capacity_that_carries_half_the_heat": 3.8}, "frequency_below_which_heat_is_carried_cm-1": {"50%": 50, "90%": 329}, "percent_of_heat_by_frequency_cm-1": {"0 to 50": 50, "50 to 100": 15, "100 to 150": 6, "150 to 200": 5, "200 to 250": 5, "250 to 300": 6, "300 to 350": 5, "350 to 400": 0, "400 to 450": 2, "450 to 500": 2, "over 500": 4}, "percent_of_heat_by_branch": {"1": 15, "2": 20, "3": 13, "4": 6, "5": 2, "6": 1, "7 to 72": 43}, "modes_that_carry_the_most_heat": [{"branch": 3, "at": "q = (0, 0, 1/5)", "equivalent_wavevectors": 2, "frequency_cm-1": 32, "speed_km_per_s": 3.2, "lifetime_ps": 6.1, "percent_of_heat": 3.3}, {"branch": 2, "at": "q = (1/3, 1/7, −1/5)", "equivalent_wavevectors": 4, "frequency_cm-1": 24, "speed_km_per_s": 1.9, "lifetime_ps": 8.2, "percent_of_heat": 2.6}, {"branch": 3, "at": "q = (0, 1/7, 0)", "equivalent_wavevectors": 2, "frequency_cm-1": 25, "speed_km_per_s": 3.2, "lifetime_ps": 6.1, "percent_of_heat": 2.6}, {"branch": 3, "at": "q = (1/3, 0, −1/5)", "equivalent_wavevectors": 2, "frequency_cm-1": 37, "speed_km_per_s": 3.5, "lifetime_ps": 3.7, "percent_of_heat": 2.4}, {"branch": 2, "at": "q = (1/3, 0, −1/5)", "equivalent_wavevectors": 2, "frequency_cm-1": 19, "speed_km_per_s": 2.1, "lifetime_ps": 8.1, "percent_of_heat": 1.9}, {"branch": 2, "at": "q = (0, 1/7, 1/5)", "equivalent_wavevectors": 4, "frequency_cm-1": 24, "speed_km_per_s": 1.8, "lifetime_ps": 6.5, "percent_of_heat": 1.7}, {"branch": 2, "at": "q = (0, 0, 1/5)", "equivalent_wavevectors": 2, "frequency_cm-1": 20, "speed_km_per_s": 2.1, "lifetime_ps": 7.1, "percent_of_heat": 1.6}, {"branch": 1, "at": "q = (0, 1/7, 1/5)", "equivalent_wavevectors": 4, "frequency_cm-1": 24, "speed_km_per_s": 1.9, "lifetime_ps": 5.6, "percent_of_heat": 1.6}], "heat_capacity_weighted_anharmonic_linewidth_percent_of_frequency": 5.8, "cubic_forces_at_classical_thermal_displacements_percent_of_harmonic": 22, "four_phonon_percent_of_heat_carrying_phonons_scattering": 15, "tunnelling_percent_of_conductivity": 43}, "ground_state": {"method": "r²SCAN+U", "program": "dft", "energy_above_hull_meV_per_atom": 0, "magnetic_order": "ferromagnetic", "kind_of_order_is_decided_in_this_method": false}, "notes_on_the_results": {"notes": ["The isotopes' scattering is by Tamura's formula, with each atom's density of modes from our own sum over 13,888 wavevectors, in place of phono3py's widths.", "The four-phonon rates are our own sum of the golden rule. Beside the quartic constants, their amplitude has the cubic ones in second order, which cancel much of the quartic term where stiff bonds swing.", "Resonances, which the three-phonon rates already count, are subtracted from the four-phonon ones, and a rate that then falls below zero is set to zero.", "The direction of the lowest principal value lies along b.", "The conductivity along a may not be converged, since the mesh of phonons has no more wavevectors along a than the coarser one that checks it.", "The conductivity would be 12% higher without four-phonon scattering, and unchanged in the relaxation-time approximation.", "Our own correction for the longest sound waves, which phono3py's mesh samples poorly, gives 7% of the conductivity.", "The grains' walls are taken to scatter every phonon. The conductivity in grains includes 0.40 W/(m K) of tunnelling, which was calculated again with the walls' scattering added to the modes' widths. The values by axis within one grain include tunnelling.", "Tunnelling isn't calculated again for the mean values without four-phonon scattering and with one isotope of each element, but is held at 0.40 W/(m K).", "By the fitted force constants, the lowest optical mode at Γ is 35 cm⁻¹, with 61% of its kinetic energy on Rb and 31% on F (16% on F2 and 15% on F1); and the lowest mode of the waves that double the cell, at q = (0, 0, 1/2), is 33 cm⁻¹, with 51% of its kinetic energy on Rb, 30% on F (17% on F2 and 13% on F1) and 10% on V. Under 40 cm⁻¹ the fit can be off by tens of cm⁻¹, and can hide a weak instability. A mode can be low because its atoms are heavy, so these shares needn't show which atom is held most loosely.", "At 300 K its phonons are strongly damped. Heat then also shifts their frequencies, which is left out, and can change the value by a third or more.", "A separate calculation of its harmonic spectrum, by frozen waves, found no imaginary mode at its own wavevectors.", "The remaining notes are on the crystal's structure and ground state.", "The magnetic order is undecided, since the lowest states are too close to rank with confidence."]}, "run_times": {"this_property": ["Drawing of randomly displaced supercells: 2 s on 4 vCPUs (AMD EPYC).", "r²SCAN+U single point, 74 runs (spin-polarised): from 22 s (72 atoms, 6 k-points) to 4.3 min (120 atoms, 18 k-points) on 16 vCPUs (AMD EPYC), summing to 73 min.", "PBEsol+U single point, 4 runs (24 atoms, spin-polarised): from 9 s (18 k-points, light settings) to 16 s (36 k-points) on 4 vCPUs (AMD EPYC), summing to 52 s.", "PBEsol+U search for the lowest filling of the orbitals, 2 runs (24 atoms, 12 k-points, spin-polarised, light settings): 12 to 90 s each on 4 vCPUs (AMD EPYC).", "PBEsol+U relaxation, 3 runs (24 atoms, spin-polarised): from 12 s (36 k-points, 5 steps) to 19 s (144 k-points, 2 steps) on 16 vCPUs (AMD EPYC), summing to 47 s.", "PBEsol+U single point with band energies, 2 runs (24 atoms, 144 k-points, spin-polarised): 23 s (bands at 87 k-points) and 23 s (bands at 29 k-points) on 16 vCPUs (AMD EPYC).", "PBEsol+U DFPT permittivity and Born charges with their ground state (24 atoms, 60 k-points, further k-points of its own for the field's response, spin-polarised): 2.0 min on 16 vCPUs (AMD EPYC).", "phono3py and our own script, phonon Boltzmann transport with three-phonon scattering and randomly sampled four-phonon processes, after a fit of force constants to given forces (24 atoms, 210 three-phonon q-points): 38 min on 16 vCPUs (AMD EPYC).", "Together these used 31 vCPU-hours."]}}